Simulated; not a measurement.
{"formula": "La2Rh4AgSn3", "space_group": "P-4m2", "property": "plasma frequency and Fermi velocity", "method": {"name": "r²SCAN", "program": "The DFT code and BoltzTraP2 26.3.1", "known_error": "In our tests on 28 metals, its plasma frequencies missed the measured ones by 13% in the median and were mostly too high, most of all in the magnets Fe and FeSn, at 1.7 and 2.6 times the measured."}, "notes": ["BoltzTraP2 interpolated the bands from 252 irreducible k-points. The sums over the Fermi surface are at 300 K, without spin–orbit coupling. The plasma frequency is Drude's, unscreened. All electrons are taken to have one mean free path λ, which isn't calculated. Correlations that make electrons heavier are left out."], "structure": {"cell": {"a": 4.37, "c": 11.228}, "sites": [["La", "2g", 0, 0.5, 0.2569], ["Rh", "1a", 0, 0, 0], ["Rh", "1b", 0.5, 0.5, 0], ["Rh", "2g", 0, 0.5, 0.643], ["Ag", "1c", 0.5, 0.5, 0.5], ["Sn", "1d", 0, 0, 0.5], ["Sn", "2g", 0, 0.5, 0.8742]], "relaxed_in": "r²SCAN", "starting_structure": "a calculated one from the Alexandria database"}, "values": {"plasma_frequency_eV": 3.39, "rms_fermi_velocity_1e5_m_per_s": 4.4, "resistivity_times_mean_free_path_1e-16_ohm_m2": 19.8, "lowest_plasma_frequency_eV": 2.66, "highest_plasma_frequency_eV": 3.71, "resistivity_times_mean_free_path_along_best_axis_1e-16_ohm_m2": 16.4, "resistivity_times_mean_free_path_along_worst_axis_1e-16_ohm_m2": 33.4}, "ground_state": {"method": "r²SCAN", "program": "dft", "energy_above_hull_meV_per_atom": 52, "magnetic_order": "none"}, "notes_on_the_results": {"notes": ["The plasma frequency is 3.71 eV in the ab plane and 2.66 along c, with a root mean square of 3.39. On their own k-mesh, these sums have 0.49 states per eV and atom at the Fermi level.", "The resistivity times λ is 16.4 × 10⁻¹⁶ Ω m² in the ab plane and 33.4 along c, with a harmonic mean of 19.8."]}, "run_times": {"this_property": ["r²SCAN single point with band energies (10 atoms, 200 k-points, bands at 50 k-points): 23 s on 4 vCPUs (AMD EPYC).", "r²SCAN single point with band energies, 4 runs (10 atoms, 200 k-points): from 11 s (bands at 105 k-points) to 34 s (bands at 320 k-points) on 16 vCPUs (AMD EPYC), summing to 97 s.", "BoltzTraP2, band interpolation and Boltzmann transport, 3 runs (10 atoms, 8 bands): from 3 s (252 irreducible k-points) to 4 s (105 irreducible k-points) on 4 vCPUs (AMD EPYC), summing to 11 s.", "Together these used 28 vCPU-minutes."]}}